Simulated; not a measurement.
{"formula": "DySnF7", "space_group": "P2_1", "property": "refractive index and optical absorption", "method": {"name": "r²SCAN by independent particles, moved to HSE06's gap, without excitons, local fields, phonons or spin–orbit coupling", "program": "our DFT code", "known_error": "We have no test with 4f electrons held in the core, and in our tests on 54 other crystals with direct gaps over 1.2 eV, it missed the refractive index measured below the gap by 3% on average."}, "notes": ["The 4f electrons of Dy are held in the core, so every transition from or to them is missing, and the real crystal can absorb light below these onsets.", "The onsets rest on HSE06's gap, which is too narrow in such halides, and leave out excitons, which lower a real edge and so take back part of that error. In our tests on five, that gap lay from 1.5 eV under the measured edge of absorption to 0.3 above it.", "The remaining notes are on the crystal's structure and ground state.", "Dy is calculated as trivalent, with its 4f electrons held in the core, so their moment and levels are left out. Its PAW file is pslibrary's, regenerated with an added f projector that was set by agreement with VASP.", "The gap in r²SCAN is usually too narrow, but the 4f levels that are left out, above all Pr's and Tb's, can really lie inside a wide gap, and make the real one narrower still.", "The ground state's values with spin–orbit coupling are our DFT code's without it, plus the changes that VASP finds in r²SCAN, since our DFT code can't add it with our PAW files that hold 4f electrons in the core."], "values": {"refractive_index_at_long_wavelengths": 1.45, "electronic_permittivity": 2.11, "refractive_index_at_589_nm": 1.46, "refractive_index_at_589_nm_by_polarisation": {"at 18° from a": 1.45, "along b": 1.46, "at 30° from c": 1.47}, "birefringence_at_long_wavelengths": 0.014, "birefringence_at_589_nm": 0.015, "abbe_number": 91, "onset_of_direct_absorption_at_1_per_μm_eV": 7.74, "onset_above_band_gap_eV": 0.3, "onset_of_direct_absorption_at_10_per_μm_eV": 8.38, "direct_absorption_at_589_nm_per_μm": 0, "efficiency_of_an_ideal_solar_cell_0.5_μm_thick_by_direct_absorption_percent": 0.0}, "structure": {"cell": {"a": 5.954, "b": 5.659, "c": 8.113, "beta": 102.56}, "sites": [["Dy", "2a", 0.1568, 0, 0.1882], ["Sn", "2a", 0.3114, 0.0087, 0.7258], ["F", "2a", 0.0409, 0.6994, 0.0208], ["F", "2a", 0.0511, 0.7884, 0.707], ["F", "2a", 0.1097, 0.2899, 0.7092], ["F", "2a", 0.2646, 0.0016, 0.4792], ["F", "2a", 0.3683, 0.0091, 0.9737], ["F", "2a", 0.4329, 0.7312, 0.268], ["F", "2a", 0.4575, 0.2532, 0.2596]], "relaxed_in": "r²SCAN", "starting_structure": "a guess, made by putting other elements into another crystal's structure, and relaxing or resizing it with learned potentials"}, "ground_state": {"method": "r²SCAN", "program": "our DFT code", "energy_above_hull_meV_per_atom": 8, "magnetic_order_without_4f_moments": "none"}, "notes_on_the_results": {"notes": ["Every transition is moved up by 1.44 eV, which makes the least direct gap 7.45 eV, as in HSE06. That is also its band gap.", "The transition across r²SCAN's least direct gap, at Γ, is weak: its Kane energy 2|p|²/m is 0.07 eV, as a mean over polarisations. The first transition at that point whose mean Kane energy is 1 eV or more lies 1.19 eV higher.", "Some polarisation reaches 1 per μm at 7.60 eV, and at 8.10 eV all of them do, a spread of 0.50 eV. The first polarisation lies at 35° from c and the last along b, 90° apart.", "Up to 14 eV, the mean ε₂, smoothed by 0.1 eV, has peaks of 1.2 at 9.2 eV, 3.0 at 11.8 eV and 2.7 at 13.6 eV.", "The remaining notes are on the crystal's structure and ground state.", "The crystal lies 8 meV per atom above another structure of this formula, one built by analogy with a form of YSnF₇, in space group P2_1/c."]}, "run_times": {"this_property": ["Our DFT code, HSE06 single point with band energies (18 atoms, 24 k-points, bands at 4 k-points): 1.7 min on 16 vCPUs (Intel Xeon).", "Our DFT code, r²SCAN single point with independent-particle optics (18 atoms, 60 k-points, 30-point k-mesh for the optics, 145 bands, k·p interpolation between the k-points): 35 s on 4 vCPUs (AMD EPYC).", "Our DFT code, r²SCAN single point with independent-particle optics (18 atoms, 60 k-points, 1 k-point for the optics, 49 empty bands): 21 s on 4 vCPUs (AMD EPYC).", "Together these used 31 vCPU-minutes."]}}